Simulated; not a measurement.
{"formula": "C13H12Cl2O5", "space_group": "P2_1", "property": "relaxed structure and formation energy", "method": {"name": "r²SCAN+rVV10", "program": "dft", "known_error": "On molecular and organic crystals with hydrogen in our tests, none with a Hubbard U, it put 14 formation energies 0.1 eV per atom below their measured enthalpies, and made volumes 5% too small, on average. Its competing phases and elements may have used any of our builds. Put on one zero, their energies agreed within 0.13 meV per atom in nine of ten, but about one magnetic run in fifty ended in another state."}, "notes": ["The hull is built from a list of measured and predicted phases of these elements, in the same method. Most of those were relaxed by a learned potential and then loosely by DFT, which in a few left the potential's cell as it was.", "The formation energy leaves out zero-point energy, which matters with so much hydrogen.", "The cohesive energy is relative to free atoms, and not to free molecules.", "An organic compound can lie far above the hull and still keep, since its bonds change only over high barriers.", "The groups are judged by their atoms' distances, and leave out bonds to metals.", "A label such as C1 counts that element's sites, in the structure's order.", "The formation energy is relative to graphite, H₂ molecules, O₂ molecules and Cl₂ molecules.", "Our list of phases has no other structure of this formula, so none was compared.", "In a crystal of molecules, the gap in r²SCAN+rVV10 was typically 35 to 45% narrower than by G₀W₀ in our tests."], "structure": {"cell": {"a": 9.368, "b": 6.53, "c": 10.441, "beta": 100.68}, "sites": [["C", "2a", 0.0169, 0, 0.3338], ["C", "2a", 0.1069, 0.4897, 0.7843], ["C", "2a", 0.1654, 0.9927, 0.2949], ["C", "2a", 0.2913, 0.986, 0.5338], ["C", "2a", 0.2911, 0.9903, 0.405], ["C", "2a", 0.304, 0.4864, 0.2055], ["C", "2a", 0.3089, 0.494, 0.3383], ["C", "2a", 0.4254, 0.9854, 0.6255], ["C", "2a", 0.4307, 0.9785, 0.7597], ["C", "2a", 0.4547, 0.9705, 0.0309], ["C", "2a", 0.4344, 0.4786, 0.1571], ["C", "2a", 0.4447, 0.4919, 0.4251], ["C", "2a", 0.4493, 0.4941, 0.5623], ["H", "2a", 0.0029, 0.8663, 0.3937], ["H", "2a", 0.0462, 0.2906, 0.3759], ["H", "2a", 0.1719, 0.8567, 0.2347], ["H", "2a", 0.1781, 0.1244, 0.2328], ["H", "2a", 0.2113, 0.507, 0.7549], ["H", "2a", 0.1892, 0.9834, 0.568], ["H", "2a", 0.2126, 0.5136, 0.4813], ["H", "2a", 0.2009, 0.4881, 0.1383], ["H", "2a", 0.3304, 0.9734, 0.7968], ["H", "2a", 0.389, 0.8353, 1], ["H", "2a", 0.3903, 0.1085, 0.0045], ["H", "2a", 0.4944, 0.9663, 0.1356], ["O", "2a", -0.0043, 0.1758, 0.407], ["O", "2a", 0.1839, 0.5052, 0.3846], ["O", "2a", 0.3422, 0.4965, 0.6154], ["O", "2a", 0.4183, 0.9931, 0.3573], ["O", "2a", 0.4175, 0.4727, 0.0267], ["Cl", "2a", 0.0932, 0.6952, 0.8955], ["Cl", "2a", 0.1074, 0.2466, 0.8624]], "relaxed_in": "r²SCAN+rVV10", "before_relaxation": {"source": "a measured one from the Crystallography Open Database", "space_group": "P2_1", "cell": {"a": 9.483, "b": 6.757, "c": 10.548, "beta": 99.22}, "sites": [["C", "2a", 0.0242, 0, 0.3358], ["C", "2a", 0.0964, 0.4865, 0.7789], ["C", "2a", 0.1716, 0.9941, 0.2971], ["C", "2a", 0.2909, 0.9875, 0.5322], ["C", "2a", 0.2928, 0.9922, 0.407], ["C", "2a", 0.317, 0.4879, 0.2114], ["C", "2a", 0.3179, 0.4953, 0.3415], ["C", "2a", 0.4221, 0.9867, 0.6233], ["C", "2a", 0.4234, 0.9808, 0.7553], ["C", "2a", 0.4413, 0.9757, 0.0247], ["C", "2a", 0.446, 0.4813, 0.163], ["C", "2a", 0.4496, 0.4926, 0.4267], ["C", "2a", 0.4506, 0.4963, 0.5631], ["H", "2a", 0.0161, 0.8851, 0.3909], ["H", "2a", 0.0323, 0.2685, 0.3741], ["H", "2a", 0.1783, 0.877, 0.2452], ["H", "2a", 0.1821, 0.1085, 0.2438], ["H", "2a", 0.1876, 0.5005, 0.7473], ["H", "2a", 0.2038, 0.9848, 0.5619], ["H", "2a", 0.2061, 0.5205, 0.4635], ["H", "2a", 0.2306, 0.4872, 0.1554], ["H", "2a", 0.3383, 0.9766, 0.7884], ["H", "2a", 0.3843, 0.8624, 0.995], ["H", "2a", 0.3875, 0.0942, 0.0015], ["H", "2a", 0.4673, 0.9694, 0.1163], ["O", "2a", 0.0005, 0.1714, 0.4066], ["O", "2a", 0.1915, 0.5033, 0.3856], ["O", "2a", 0.3449, 0.4989, 0.6159], ["O", "2a", 0.4204, 0.995, 0.3582], ["O", "2a", 0.4317, 0.4771, 0.0336], ["Cl", "2a", 0.0837, 0.6789, 0.8909], ["Cl", "2a", 0.0942, 0.2531, 0.8541]]}}, "values": {"formation_energy_eV_per_atom": -0.364, "energy_above_hull_meV_per_atom": 246, "cohesive_energy_eV_per_atom": 4.9, "band_gap_eV": 3.12, "gap_is_direct": true, "least_direct_gap_eV": 3.12, "density_g_per_cm3": 1.69, "volume_Å3_per_atom": 9.81, "magnetic_order": "none", "covalent_groups_of_non_metals_per_formula_unit": {"C13H12Cl2O5": 1}, "dimensions_of_bonding": 0, "is_polar": true, "nearest_neighbours_Å": {"H–O": 0.97, "C–H": 1.08, "C–O": 1.23, "C–C": 1.34, "C–Cl": 1.78}, "neighbours": {"C1": "1 H at 1.10 Å, 1 O at 1.41 Å and 2 C at 1.52 and 1.53 Å", "C2": "1 H at 1.08 Å, 1 C at 1.53 Å and 2 Cl at 1.78 and 1.79 Å", "C3": "2 H at 1.10 Å (106° apart) and 2 C at 1.49 and 1.52 Å (C–C–C 115°)", "C4, C6 and C9": "1 H at 1.08 Å and 2 C at 1.34 to 1.43 Å (C–C–C 119 to 120°)", "C5, C7 and C11": "2 C at 1.34 to 1.49 Å and 1 O at 1.34 to 1.37 Å", "C8 and C12": "3 C at 1.39 to 1.43 Å", "C10": "3 H at 1.09 Å and 1 O at 1.44 Å", "C13": "2 O at 1.23 and 1.36 Å and 1 C at 1.43 Å", "H1, H3, H4, H5, H6, H8, H9, H10, H11 and H12": "1 C at 1.08 to 1.10 Å", "H2": "1 O at 0.97 Å, facing 1 O at 1.90 Å (O–H···O 157°)", "H7": "1 O at 1.00 Å, facing 1 O at 1.68 Å (O–H···O 149°)", "O1 and O2": "1 H at 0.97 to 1.00 Å and 1 C at 1.35 to 1.41 Å", "O3": "1 C at 1.23 Å", "O4 and O5": "2 C at 1.34 to 1.44 Å (118 to 122° apart)", "Cl1 and Cl2": "1 C at 1.78 to 1.79 Å"}, "lowest_mixture_of_other_formulas": [{"formula": "(H3O)Cl·2H2O", "space_group": "Cc", "share_of_atoms": 0.516, "formation_energy_eV_per_atom": -1.036, "structure_is_from": "the Materials Project"}, {"formula": "C", "share_of_atoms": 0.406}, {"formula": "(H3O)Cl", "space_group": "R3m", "share_of_atoms": 0.078, "formation_energy_eV_per_atom": -0.969, "structure_is_from": "the Materials Project"}], "energy_above_that_mixture_meV_per_atom": 246}, "measured": ["Measured at an unlisted temperature: a = 9.483 Å, b = 6.757 Å, c = 10.548 Å and β = 99.22° (Huang et al., Acta Crystallographica E, 2008; COD 2219465). The relaxed volume is 5.9% smaller. In the measured cell, the relaxed fractional coordinates put every atom but H within 0.15 Å of its measured place, and every H within 0.31 Å. A measured place of H is often rough, above all where it was found with X-rays, which hardly see H and put it too near the atom that it is bonded to."], "notes_on_the_results": {"notes": ["DFT reaches this structure both by itself and after a learned potential has taken the relaxation's first steps. No distortion of lower symmetry was looked for, except any that an order of spins or orbitals brings, so the crystal may be unstable against one.", "Its volume ends 6% smaller than in the measured structure from which it began. The calculation leaves out thermal and zero-point expansion.", "The strongest bonds, judged by their lengths, form separate C₁₃H₁₂O₅Cl₂ groups, and the shortest contact between those is H–O at 1.90 Å. Between atoms other than H it is O–O at 2.82 Å.", "No moments survive from a start with parallel spins.", "The band gap is direct, at the zone-boundary point k = (0.5, 0, −0.5). Here k is in the reciprocal axes of the conventional cell."]}, "run_times": {"relaxation_and_ground_state": ["The learned potential PET-MAD, first guess at the structure, which DFT may not use (64 atoms): 42 s on 4 vCPUs (Intel Xeon).", "r²SCAN+rVV10 single point, 2 runs (64 atoms, 18 k-points, spin-polarised): 28 to 29 s each on 16 vCPUs (Intel Xeon).", "r²SCAN+rVV10 relaxation, 4 runs (64 atoms): from 26 s (12 k-points, 8 steps) to 64 s (18 k-points, 13 steps) on 16 vCPUs (Intel Xeon), summing to 3.0 min.", "r²SCAN+rVV10 single point with band energies, 2 runs (64 atoms, 18 k-points): 29 s (bands at 28 k-points) and 40 s (bands at 44 k-points) on 16 vCPUs (Intel Xeon).", "Together these used 84 vCPU-minutes."]}}